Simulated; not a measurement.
{"formula": "CsSCN", "space_group": "Pnma", "property": "relaxed structure and ground state", "method": {"name": "HSEsol", "program": "dft", "in_general": "The crystal is relaxed with density functional theory in a plane-wave PAW code, using HSEsol, a hybrid of PBEsol with a quarter of exact exchange at short range, with spin. DFT starts from a learned potential's guess (PET-MAD or PET-OMat) where that lies near the starting structure, and from the starting structure too where the guess goes far. A few collinear magnetic orders are tried wherever a moment survives, and the relaxation keeps the starting symmetry unless such an order lowers it. All this is at 0 K, for perfectly ordered crystals, without zero-point energy, spin–orbit coupling, a Hubbard U or long-range dispersion forces. Here r²SCAN relaxes each crystal first and searches its magnetic orders. HSEsol then relaxes it again on a coarser k-mesh, and its energy is corrected to the usual mesh by the change that r²SCAN shows between the two. In HSE06, where we tested it, that leaves an error of about 2 meV per atom in an insulator, and up to 20 in a metal. Where both functionals give a crystal no moments and a gap of over 0.15 eV, and r²SCAN shows that the coarser mesh displaces its structure, that is corrected in the same way.", "caveats": ["HSEsol keeps HSE06's screening length, which HSE06's authors chose partly by its agreement with 13 solids' measured band gaps, and this crystal may have been among them."]}, "values": {"volume_Å3_per_atom": 25.81, "density_g_per_cm3": 3.07, "formation_energy_eV_per_atom": -0.46, "band_gap_eV": 5.42, "least_direct_gap_eV": 5.42, "magnetic_order": "none"}, "structure": {"cell": {"a": 7.971, "b": 6.265, "c": 8.27}, "sites": [["Cs", "4c", 0.1771, 0.25, 0.106], ["C", "4c", 0.1747, 0.25, 0.5599], ["N", "4c", 0.2886, 0.25, 0.4703], ["S", "4c", 0.0196, 0.25, 0.6883]], "relaxed_in": "HSEsol", "starting_structure": "a calculated one from the Materials Project", "before_relaxation": {"space_group": "Pnma", "cell": {"a": 8.129, "b": 6.44, "c": 8.51}, "sites": [["Cs", "4c", 0.1805, 0.25, 0.1048], ["C", "4c", 0.1735, 0.25, 0.5589], ["N", "4c", 0.285, 0.25, 0.4678], ["S", "4c", 0.0241, 0.25, 0.6874]]}}, "notes_on_the_results": {"notes": ["Relaxed CsSCN: space group Pnma, 16 atoms in the primitive cell, 25.81 Å³ per atom, 3.07 g/cm³", "Neighbours: Cs has 4 N (1 at 3.14, 1 at 3.16 and 2 at 3.34 Å), 3 C (2 at 3.37 and 1 at 3.75 Å) and 4 S (1 at 3.66, 1 at 3.67 and 2 at 3.89 Å) [2 more S at 4.02 Å]. C has 1 N at 1.17 Å, 1 S at 1.63 Å (N–C–S 179°) and 2 Cs at 3.37 Å. N has 1 C at 1.17 Å and 4 Cs (1 at 3.14, 1 at 3.16 and 2 at 3.34 Å). S has 1 C at 1.63 Å and 4 Cs (1 at 3.66, 1 at 3.67 and 2 at 3.89 Å).", "Formation energy: −0.460 eV per atom, from bcc Cs (space group Im-3m), graphite (space group P6_3/mmc), N₂ molecules and orthorhombic S₈ (space group Fddd).", "Magnetism: no moments.", "r²SCAN had relaxed the crystal to 26.71 Å³ per atom.", "Band gap (HSEsol): 5.42 eV, direct, at a point near k = (0, 0.21, 0.5). The valence bands are as high at the zone-boundary point k = (0, 0.5, 0.5), to within 0.01 eV. On this structure r²SCAN's gap is 4.73 eV, and direct. Here k is in the reciprocal axes of the conventional cell."]}, "run_times": {"this_calculation": ["r²SCAN single point, 4 runs (16 atoms): from 7 s (8 k-points) to 18 s (96 k-points) on 4 vCPUs (Intel Xeon), summing to 53 s.", "r²SCAN relaxation (16 atoms, 24 k-points, 5 steps): 12 s on 4 vCPUs (Intel Xeon).", "HSEsol relaxation (16 atoms, 8 k-points, 5 steps): 92 s on 16 vCPUs (AMD EPYC).", "r²SCAN single point with band energies (16 atoms, 24 k-points, bands at 36 k-points): 7 s on 16 vCPUs (AMD EPYC).", "r²SCAN single point with band energies (16 atoms, 24 k-points, bands at 8 k-points): 14 s on 4 vCPUs (Intel Xeon).", "HSEsol single point with band energies (16 atoms, 3×3×3 k-mesh, bands at 3 k-points): 63 s on 16 vCPUs (AMD EPYC).", "Together these used 48 vCPU-minutes."]}}